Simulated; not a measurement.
{"formula": "FeSe2", "space_group": "Pnnm", "property": "sound speeds, the Debye temperature, and rough estimates of the thermal conductivity", "method": {"name": "Christoffel's equation for sound, starting from the crystal as relaxed in r²SCAN+D4", "program": "dft", "run_in": "r²SCAN+D4", "by_quantity": ["Debye temperature, longitudinal speed of sound, transverse speed of sound: r²SCAN+D4, from the elastic constants"], "in_general": "The elastic constants, from strained cells in the ground state's own method, give the speeds and the Debye temperature. Cahill's model gives the conductivity of a glass, and Slack's formula a rough one for the crystal, with no scattering calculated and the anharmonicity guessed from Poisson's ratio. In our test on 51 measured crystals, with r²SCAN's elastic constants, Slack's was typically off by a factor of 2.6, either way. The ground state's own program gives the stresses. Our own scripts fit the elastic constants to them, and apply the published formulas."}, "structure": {"cell": {"a": 4.766, "b": 5.739, "c": 3.569}, "sites": [["Fe", "2a", 0, 0, 0], ["Se", "4g", 0.2133, 0.3696, 0]], "relaxed_in": "r²SCAN+D4", "starting_structure": "a measured one from the Crystallography Open Database"}, "values": {"longitudinal_sound_speed_of_a_polycrystal_in_km/s": 6.06, "shear_sound_speed_of_a_polycrystal_in_km/s": 3.79, "Debye_mean_of_the_sound_speeds_in_km/s": 4.16, "highest_sound_speed_in_any_direction_in_km/s": 6.62, "lowest_sound_speed_in_any_direction_in_km/s": 3.32, "acoustic_impedance_of_a_polycrystal_in_MRayl": 44.1, "Debye_temperature_from_the_elastic_constants_in_K": 489, "least_lattice_thermal_conductivity_at_300_K_by_Cahill's_model_in_W/(m_K)": 1.02, "lattice_thermal_conductivity_at_300_K_by_Slack's_formula_in_W/(m_K)": 48.6}, "notes_on_the_results": {"notes": ["Sound, from the elastic constants by the DFT code's r²SCAN+D4: in a polycrystal 6.06 km/s lengthwise and 3.79 in shear, from a bulk modulus of 128 GPa, a shear modulus of 105 GPa and a density of 7.27 g/cm³. Its acoustic impedance is 44.1 MRayl.", "The three waves' speeds in km/s are 5.89, 4.08 and 3.95 along a; 6.62, 4.08 and 3.32 along b; 5.87, 3.95 and 3.32 along c. Over all directions they range from 3.32 to 6.62.", "Debye temperature: 489 K, from a mean speed of 4.16 km/s, which is over the single crystal's directions and weights the slowest waves most.", "Cahill's model gives 1.02 W/(m K) at 300 K for the conductivity that its lattice would have as a glass, which is roughly the least that it could have.", "Slack's formula gives 49 W/(m K) at 300 K, for 6 atoms in the primitive cell and a Grüneisen parameter of 1.21, which is only guessed from Poisson's ratio, 0.18. No scattering of phonons was calculated.", "A scan of these strained cells with the program dftd4 found no sharp step in D4."]}, "run_times": {"this_calculation": ["r²SCAN+D4 relaxation in a fixed cell for the elastic constants, 7 runs (6 atoms, 480 k-points): from 9 s (1 step) to 42 s (3 steps) on 16 vCPUs, summing to 3.0 min.", "dftd4, D4 dispersion coefficients under strain (6 atoms): 1 s on 4 vCPUs (AMD EPYC).", "Together these used 48 vCPU-minutes."]}}